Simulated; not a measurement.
{"formula": "K4Ce3MnSe8", "space_group": "R-3m", "property": "orbital make-up of the electronic states", "method": {"name": "r²SCAN+rVV10, with Löwdin's projections of the states", "program": "our DFT code", "known_error": "In our tests on 61 crystals, our DFT code and VASP agreed within 0.05 eV on a centre and 1 point on a share nine times in ten, but another choice of orbitals often changes a share by 10 to 60% of itself, and typically moves a centre by 0.1 eV, or by 0.3 for an early metal's d and 0.7 for a metal's p."}, "notes": ["Our DFT code projects the states on free atoms' orbitals, made orthogonal by Löwdin's method, and our own script averages over energy, so counts and shares are approximate.", "A shell's centre is the mean energy of the middle 80% of its filled states, over all its element's atoms, and its marks are the means around their 10% and 90% points. Its count includes its share of the bonds, so a formally empty shell has one too.", "Energies are from the Fermi level, and states are counted down to −12 eV, or −17 for K 3p, Ce 5d and Se 4p. A shell may have gaps between its marks, so its centre is a mean and needn't be a level. Weight in a distant band can pull a mark far out, and the centre too.", "Densities of states are of both spins, and are converged to about 5%, except beside narrow peaks and in dips. Those at the Fermi level are averaged over about 0.1 eV, so beside a steep edge they take in its tail.", "The empty d shell of K isn't projected on, though those of Ca, Sr and Ba are. So the other atoms' figures take in part of that weight, and can read up to about a fifth higher than they would beside one of those three.", "Most metals' empty p shells aren't projected on, so their neighbours' counts and shares take in part of that weight.", "The d shell of Ce is wide enough to take in part of the neighbours' states, so its weight in the filled states and at the Fermi level can be too high.", "These states are calculated without spin–orbit coupling, which would split Ce 4f and Se 4p.", "The remaining notes are on the crystal's structure and ground state.", "r²SCAN leaves the 4f electron of trivalent Ce at the Fermi level, which can make an insulator a metal. A partly filled 4f shell has several states in r²SCAN, and a calculation can end in one that is up to 0.1 eV per atom above the lowest.", "Without a U, r²SCAN+rVV10 can turn an insulating sulfide or selenide with moments into a metal, as r²SCAN did GaV₄S₈ in our tests, though most such metals had no gap in HSE06 either.", "r²SCAN+rVV10 can give a metal moments that are too large, or that the real one lacks, and can choose the wrong order."], "caution": "The crystal's structure or ground state is in some doubt; see the notes after the results.", "structure": {"cell": {"a": 8.484, "c": 22.617}, "sites": [["K", "3a", 0, 0, 0], ["K", "9e", 0.5, 0, 0], ["Ce", "9d", 0.5, 0, 0.5], ["Mn", "3b", 0, 0, 0.5], ["Se", "6c", 0, 0, 0.2383], ["Se", "18h", 0.1621, 0.8379, 0.5685]], "relaxed_in": "r²SCAN+rVV10", "starting_structure": "a calculated one from the Alexandria database"}, "values": {"filled_shells": {"K 3p": {"electrons_per_atom": 6.0, "centre_eV": -13.89, "lower_mark_eV": -14.0, "upper_mark_eV": -13.7}, "Ce 5d": {"electrons_per_atom": 1.9, "centre_eV": null, "lower_mark_eV": null, "upper_mark_eV": -1.9}, "Ce 4f": {"electrons_per_atom": 1.1, "centre_eV": -0.54, "lower_mark_eV": -1.9, "upper_mark_eV": 0.0}, "Mn 3d": {"electrons_per_atom": 5.3, "centre_eV": -3.14, "lower_mark_eV": -3.6, "upper_mark_eV": -1.4}, "Se 4p": {"electrons_per_atom": 4.8, "centre_eV": -2.2, "lower_mark_eV": -3.3, "upper_mark_eV": -1.3}}, "states_at_the_fermi_level_per_eV_per_atom": 0.89, "mean_states_per_eV_per_atom_in_ranges_from_the_fermi_level": {"−1.5 to 0 eV": 0.52, "−0.3 to 0 eV": 0.42, "0 to 0.3 eV": 0.21, "0 to 1.5 eV": 1.17}, "shares_at_the_fermi_level_percent": {"Ce 4f": 99}, "states_at_the_fermi_level_per_eV_per_atom_of_its_element": {"Ce 5d": 0.007, "Ce 4f": 4.74, "Mn 3d": 0.003, "Se 4p": 0.004}}, "ground_state": {"method": "r²SCAN+rVV10", "program": "our DFT code", "energy_above_hull_meV_per_atom": 26, "magnetic_order": "ferromagnetic", "kind_of_order_is_decided_in_this_method": false}, "notes_on_the_results": {"notes": ["Part of Ce 5d lies far down, among the s bands, which pull its lower mark down to −11.5 eV, and can pull its centre too, which comes out at −3.45 eV, so neither is given as a value.", "Within 1.5 eV of the Fermi level the density of states, per eV and atom and averaged over about 0.1 eV, is highest (5.22) at +1.45 eV. Unaveraged, it is under 0.002, as in a gap or a very light band, from about +0.02 to +0.72 eV.", "The remaining notes are on the crystal's structure and ground state.", "The magnetic order is undecided, since the lowest states are too close to rank with confidence.", "The ground state's Fermi level lies less than 0.1 eV above a gap of about 0.3 eV, with 2 electrons between them for every 16 atoms, and less than 0.1 eV below a gap of about 0.7 eV, with 1 hole between them for every 16 atoms."]}, "run_times": {"this_property": ["Our DFT code, r²SCAN+rVV10 single point with density of states (16 atoms, 5×5×5 k-mesh, 10×10×10 k-mesh for the density of states, spin-polarised): 6.2 min on 16 vCPUs (Intel Xeon)."]}}